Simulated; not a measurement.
{"formula": "CrSnSe3", "space_group": "P2_1/m", "property": "relaxed structure and formation energy", "method": {"name": "r²SCAN+rVV10", "program": "dft", "known_error": "On layered crystals in our tests, it missed measured formation enthalpies by 0.08 eV per atom and volumes by 1.9% on average. Its competing phases and elements may have used one too. Put on one zero, their energies agreed within 0.13 meV per atom in nine of ten, but about one magnetic run in fifty ended in another state."}, "notes": ["A learned potential took the relaxation's first steps, and DFT finished it. No distortion of lower symmetry was looked for, except any that an order of spins or orbitals brings, so the crystal may be unstable against one.", "The values with spin–orbit coupling rest on a further run, with no atom moved and the spins started along c. All the others leave it out.", "The hull is built from a list of measured and predicted phases of these elements, in the same method. Most of those were relaxed by a learned potential and then loosely by DFT, which in a few left the potential's cell as it was.", "In our tests the cohesive energies of 22 transition metals missed by 0.4 eV per atom on average, and a compound carries its elements' errors in proportion.", "The states at the Fermi level are averaged over about 0.1 eV.", "A label such as Se1 counts that element's sites, in the structure's order.", "The formation energy is relative to antiferromagnetic bcc Cr, grey Sn and trigonal Se.", "Our list of phases has no other structure of this formula, so none was compared.", "Without a U, r²SCAN+rVV10 can turn an insulating sulfide or selenide with moments into a metal, as r²SCAN did GaV₄S₈ in our tests, though most such metals had no gap in HSE06 either.", "r²SCAN+rVV10 can give a metal moments that are too large, or that the real one lacks, and can choose the wrong order."], "values": {"formation_energy_eV_per_atom": -0.607, "energy_above_hull_meV_per_atom": 39, "cohesive_energy_eV_per_atom": 3.67, "band_gap_eV": 0.0, "states_at_fermi_level_per_eV_per_atom": 0.17, "unenhanced_sommerfeld_coefficient_mJ_per_K2_per_mol_of_atoms": 0.4, "density_g_per_cm3": 5.78, "volume_Å3_per_atom": 23.42, "magnetic_order": "antiferromagnetic", "kind_of_order_is_decided_in_this_method": true, "net_moment_μB_per_formula_unit": 0.0, "formation_energy_with_spin_orbit_eV_per_atom": -0.604, "band_gap_with_spin_orbit_eV": 0.0, "states_at_fermi_level_with_spin_orbit_per_eV_per_atom": 0.17, "dimensions_of_bonding": 2, "is_polar": false, "nearest_neighbours_Å": {"Cr–Se": 2.54, "Sn–Se": 2.64}, "neighbours": {"Cr": "6 Se at 2.54 to 2.61 Å [CrSe₆ octahedron, angles 85 to 97°]", "Sn": "6 Se at 2.64 to 3.05 Å [SnSe₆ octahedron, uneven bonds, angles 77 to 106°]", "Se1": "2 Cr at 2.54 Å and 1 Sn at 2.64 Å", "Se2": "1 Cr at 2.55 Å and 2 Sn at 2.65 Å", "Se3": "3 Cr (1 at 2.60 and 2 at 2.61 Å) and 3 Sn (1 at 2.92 and 2 at 3.05 Å)"}, "shortest_distances_of_other_pairs_Å": {"Cr–Cr": 3.77, "Sn–Sn": 3.8, "Cr–Sn": 3.85}, "lowest_mixture_of_other_formulas": [{"formula": "Cr2Se3", "space_group": "R-3", "share_of_atoms": 0.5, "formation_energy_eV_per_atom": -0.834, "structure_is_from": "the Materials Project"}, {"formula": "SnSe2", "space_group": "P-3m1", "share_of_atoms": 0.3, "formation_energy_eV_per_atom": -0.443, "structure_is_from": "the Materials Project"}, {"formula": "SnSe", "space_group": "Pnma", "share_of_atoms": 0.2, "formation_energy_eV_per_atom": -0.478, "structure_is_from": "the Materials Project"}], "energy_above_that_mixture_meV_per_atom": 39}, "structure": {"cell": {"a": 6.701, "b": 3.796, "c": 9.208, "beta": 89.25}, "sites": [["Cr", "2e", 0.0767, 0.25, 0.3313], ["Sn", "2e", 0.4257, 0.25, 0.7038], ["Se", "2e", 0.0627, 0.25, 0.8197], ["Se", "2e", 0.3756, 0.25, 0.1579], ["Se", "2e", 0.7732, 0.25, 0.5095]], "relaxed_in": "r²SCAN+rVV10", "before_relaxation": {"source": "a calculated one from the Alexandria database", "space_group": "P2_1/m", "cell": {"a": 6.796, "b": 3.814, "c": 9.668, "beta": 90.12}, "sites": [["Cr", "2e", 0.0718, 0.25, 0.3333], ["Sn", "2e", 0.4283, 0.25, 0.6935], ["Se", "2e", 0.0669, 0.25, 0.8092], ["Se", "2e", 0.3664, 0.25, 0.1724], ["Se", "2e", 0.7863, 0.25, 0.5104]]}}, "notes_on_the_results": {"notes": ["Through its 6 Se, Cr shares edges with 4 Cr and 5 Sn, and corners with 3 Sn. Through its 6 Se, Sn shares edges with 5 Cr and 4 Sn, and corners with 3 Cr.", "The strongest bonds, judged by their lengths, form layers, and the shortest contact between those is Se–Se at 3.78 Å.", "It has no gap, as the valence and conduction bands overlap, by at least 0.37 eV.", "With spin–orbit coupling it has no gap, as the valence and conduction bands overlap by at least 0.37 eV. Without it there is none, as they overlap by at least 0.37 eV. The two overlaps come from different k-points, so a change in them needn't all be the coupling's."]}, "run_times": {"relaxation_and_ground_state": ["The learned potential PET-OMat, first guess at the structure, which DFT may not use (10 atoms): 10 s on 4 vCPUs (AMD EPYC).", "r²SCAN+rVV10 single point (10 atoms, 36 k-points, spin-polarised): 14 s on 4 vCPUs (AMD EPYC).", "r²SCAN+rVV10 single point, 14 runs (light settings): from 7 s (10 atoms, 192 k-points) to 26 s (20 atoms, 108 k-points, spin-polarised) on 16 vCPUs, summing to 3.6 min.", "r²SCAN+rVV10 relaxation, 4 runs (10 atoms, spin-polarised): from 30 s (396 k-points, 3 steps) to 48 s (168 k-points, 8 steps) on 16 vCPUs (AMD EPYC), summing to 2.8 min.", "r²SCAN+rVV10 single point with band energies, 3 runs (10 atoms, 396 k-points, spin-polarised): from 44 s (bands at 30 k-points) to 91 s (bands at 270 k-points) on 16 vCPUs (AMD EPYC), summing to 3.1 min.", "r²SCAN+rVV10 single point with density of states (10 atoms, 96 k-points, 768-point k-mesh for the density of states, spin-polarised): 50 s on 16 vCPUs (AMD EPYC).", "r²SCAN+rVV10+SOC single point with density of states (10 atoms, 96 k-points, 768-point k-mesh for the density of states): 11 min on 16 vCPUs (AMD EPYC).", "r²SCAN+rVV10+SOC single point with band energies (10 atoms, 96 k-points, bands at 14 k-points): 3.7 min on 16 vCPUs (AMD EPYC).", "Together these used 6.6 vCPU-hours."]}}